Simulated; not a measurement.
{"formula": "Mg8AgZn2", "space_group": "C2/m", "property": "surface energy and work function", "of": {"face": "(1 0 0)", "terminations": ["Mg, with Ag at 0.33 Å beneath it as cut", "Mg, with Mg at 0.91 Å and MgZn at 1.11 Å beneath it as cut"]}, "method": {"name": "r²SCAN on a slab", "program": "dft", "known_error": "In our r²SCAN tests, work functions were 0.2 eV too low on average and up to 0.7 (37 faces of 16 crystals), and five elements' mean surface energies within 21% of measurement; compounds' are untested."}, "notes": ["The surface stress is rough: in our test on one face of a metal, it went from 0.8 to 1.9 N/m with the mesh and the thickness.", "The slab's two sides differ, so its energy and stress are their means, and any pair of numbers is in the order of the terminations.", "The slab is bare and stoichiometric. A learned potential (PET-OMat) chose its cut and starting positions, from which r²SCAN relaxed it, with its middle held. A reconstruction may have been missed, and no other thickness was tried."], "values": {"mean_surface_energy_J_per_m2": 0.79, "work_function_eV": [3.67, 3.61], "mean_tensile_surface_stress_averaged_over_directions_N_per_m": 1.0, "outer_atoms_move_out_from_slab_middle_A": [{"Mg": 0.12}, {"Mg": -0.15}]}, "structure": {"cell": {"a": 15.332, "b": 4.604, "c": 6.806, "beta": 114.16}, "sites": [["Mg", "4i", 0.1041, 0, 0.4474], ["Mg", "4i", 0.1689, 0, 0.9287], ["Mg", "4i", 0.3185, 0, 0.7443], ["Mg", "4i", 0.4763, 0, 0.2357], ["Ag", "2a", 0, 0, 0], ["Zn", "4i", 0.3151, 0, 0.3303]], "relaxed_in": "r²SCAN", "starting_structure": "a calculated one from the Alexandria database", "slab": {"atoms": 22, "thickness_A": 14.0, "surface_cell": {"a": 4.6, "b": 6.81, "gamma": 90.0}}}, "ground_state": {"method": "r²SCAN", "program": "dft", "energy_above_hull_meV_per_atom": 34, "magnetic_order": "none"}, "notes_on_the_results": {"notes": ["The cut breaks 22.3 Mg–Mg (2.98 to 3.55 Å), 12.8 Mg–Ag (2.80 to 3.48 Å) and 6.4 Mg–Zn (2.80 to 3.35 Å) bonds per nm², for the two new faces together.", "Another cut of this face gives 0.78 J/m², as the mean of its two sides.", "Another cut of this face gives 0.87 J/m²."]}, "run_times": {"this_property": ["The learned potential PET-OMat, first guess at the structure, which DFT may not use (11 atoms): 9 s on 4 vCPUs (AMD EPYC).", "The learned potential PET-OMat, screening and relaxations of candidate slabs, 3 runs (at most 112 atoms): from 2.4 min (1 face) to 10 min (16 faces) on 16 vCPUs (AMD EPYC), summing to 15 min.", "r²SCAN relaxation in a fixed cell, 5 runs (cell with vacuum): from 32 s (22 atoms, 48 k-points, 4 steps) to 3.7 min (44 atoms, 24 k-points, 4 steps) on 16 vCPUs, summing to 8.1 min.", "r²SCAN single point, 9 runs: from 19 s (11 atoms, 960 k-points) to 2.1 min (11 atoms, 1,092 k-points) on 16 vCPUs, summing to 11 min.", "Together these used 9.1 vCPU-hours.", "These runs were for 5 cuts of its faces together."]}}